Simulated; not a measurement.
{"formula": "ZnMn10N8", "space_group": "C2/m", "property": "band gap", "method": {"name": "HSE06, without phonons or spin–orbit coupling", "program": "dft", "known_error": "In our tests HSE06 left no gap in two magnets that are measured to have one of about 1 eV or more."}, "notes": ["The calculation keeps the crystal's symmetry, so it could miss a gap that needs orbitals or charges to order, or atoms to pair.", "The remaining notes are on the crystal's structure and ground state.", "r²SCAN can give a metal moments that are too large, or that the real one lacks, and can choose the wrong order.", "r²SCAN's large moments on Mn made several metals' volumes over 5% too large in our tests."], "structure": {"cell": {"a": 14.785, "b": 4.161, "c": 6.634, "beta": 106.56}, "sites": [["Zn", "2a", 0, 0, 0], ["Mn", "4i", 0.0936, 0, 0.458], ["Mn", "4i", 0.1821, 0, 0.9162], ["Mn", "4i", 0.2747, 0, 0.3565], ["Mn", "4i", 0.36, 0, 0.8105], ["Mn", "4i", 0.4556, 0, 0.2767], ["N", "4i", 0.0484, 0, 0.7207], ["N", "4i", 0.1392, 0, 0.1986], ["N", "4i", 0.3203, 0, 0.0803], ["N", "4i", 0.4041, 0, 0.5483]], "relaxed_in": "r²SCAN", "starting_structure": "a calculated one from the Alexandria database"}, "values": {"band_gap_eV": 0.0}, "ground_state": {"method": "r²SCAN", "program": "dft", "energy_above_hull_meV_per_atom": 75, "band_gap_eV": 0.0, "magnetic_order": "antiferromagnetic"}, "run_times": {"this_property": ["HSE06 single point with band energies, 2 runs (38 atoms, 48 k-points, bands at 9 k-points, spin-polarised): 2.8 to 3.2 min each on 32 vCPUs (Intel Xeon).", "PBEsol+U single point, 2 runs (38 atoms, 12 k-points, spin-polarised): 24 to 36 s each on 4 vCPUs (Intel Xeon).", "PBEsol+U search for the lowest filling of the orbitals (38 atoms, 12 k-points, spin-polarised, light settings): 61 s on 4 vCPUs (Intel Xeon).", "Together these used 3.4 vCPU-hours."]}}